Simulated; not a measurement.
{"formula": "ZrO2", "space_group": "Pbca", "property": "quasiparticle band gap", "method": {"name": "G₀W₀ from r²SCAN, without phonons or spin–orbit coupling, but for the values that name the coupling", "program": "dft", "known_error": "In our tests on 47 oxides of early transition metals, G₀W₀ from r²SCAN was nearly always too wide: by 0.3 eV on average against ten band gaps, and by 1.2 against 37 edges of absorption. With Ti, V or Cr that is probably partly because our basis is incomplete."}, "notes": ["For the gap with spin–orbit coupling, each band edge is moved as the coupling moves it in r²SCAN.", "Excitons absorb light below this gap: by some tens of meV in a covalent semiconductor, by up to several tenths of an eV in an oxide, and by 1 to 4 eV where molecular ions or separate groups, such as NO₂⁻ or VO₄³⁻, hold them.", "The DFT code gives the quasiparticle levels, and our own scripts extrapolate them in plane waves and k-points and interpolate them onto a denser mesh of k-points.", "Coordinates of k are in the reciprocal axes of the conventional cell."], "values": {"band_gap_eV": 5.72, "gap_type": "indirect", "valence_top_at": "Γ", "conduction_bottom_at": "near k = (0.38, 0, 0.13)", "least_direct_gap_eV": 5.87, "least_direct_gap_at": "Γ", "numerical_error_eV": 0.09, "quasiparticle_weight_at_valence_top": 0.76, "quasiparticle_weight_at_conduction_bottom": 0.81, "gap_between_the_same_states_in_r²SCAN_eV": 4.28, "gap_between_the_same_states_with_bare_exchange_eV": 15.0, "band_gap_with_spin_orbit_eV": 5.71, "least_direct_gap_with_spin_orbit_eV": 5.87}, "measured": ["Measured on ZrO2 (phase not stated): band gap 5.8 eV.", "Measured on ZrO2 (phase not stated): band gap 5.7 eV (approximate).", "Measured on ZrO2 (P21/c): band gap 5.5 eV.", "Measured on ZrO2 (monoclinic, P21/c): smallest direct gap 5.3 eV (electron energy loss spectroscopy)."], "structure": {"cell": {"a": 5.099, "b": 10.092, "c": 5.27}, "sites": [["Zr", "8c", 0.247, 0.1156, 0.0342], ["O", "8c", 0.0021, 0.0222, 0.7388], ["O", "8c", 0.1277, 0.7104, 0.3742]], "relaxed_in": "r²SCAN", "starting_structure": "a calculated one from the Materials Project"}, "ground_state": {"method": "r²SCAN", "program": "dft", "energy_above_hull_meV_per_atom": 13, "band_gap_eV": 4.28, "magnetic_order": "none"}, "notes_on_the_results": {"notes": ["On 18 k-points, with the screening and the empty bands cut off at 100 eV, G₀W₀'s gap is an unconverged 5.35 eV. Extrapolating the mesh, from 8 and 18 points, changes that by 0.00 eV. Extrapolating the basis, by runs with harder PAW files and cutoffs of up to 260 eV on a coarser mesh, and by a remainder that is fitted to higher cutoffs in small cells, changes it by +0.37 eV. An edge lies between the mesh's points, where the correction is interpolated. The numerical error is about ±0.09 eV, mostly from the basis.", "Spin–orbit coupling changes r²SCAN's gap by under 0.02 eV.", "The remaining notes are on the crystal's structure and ground state.", "The crystal lies 13 meV per atom above another structure of this formula, a measured one (COD 2300296) in space group P2_1/c."]}, "run_times": {"this_property": ["G₀W₀@r²SCAN quasiparticle energies with their ground state, 4 runs (24 atoms): from 30 s (4 k-points, 712 bands, 100 eV screening cutoff) to 1.7 min (4 k-points, 1,401 bands, 165 eV screening cutoff) on 4 vCPUs (AMD EPYC), summing to 4.0 min.", "G₀W₀@r²SCAN quasiparticle energies with their ground state, 2 runs (24 atoms): 48 s (18 k-points, 712 bands, 100 eV screening cutoff) and 2.0 min (4 k-points, 2,678 bands, 260 eV screening cutoff) on 16 vCPUs (AMD EPYC).", "r²SCAN single point with band energies, 2 runs (24 atoms, 48 k-points): 16 s (bands at 8 k-points) and 16 s (bands at 4 k-points) on 4 vCPUs (AMD EPYC).", "r²SCAN+SOC single point with band energies (24 atoms, 48 k-points, with a search for the band edges over many further k-points): 19 s on 16 vCPUs (AMD EPYC).", "Together these used 68 vCPU-minutes."]}}